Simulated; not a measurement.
{"formula": "CsB3H8", "space_group": "Cmcm", "property": "spontaneous polarisation and its reversal", "method": {"name": "the symmetry of the structure as r²SCAN relaxed it, within 0.03 Å", "program": "dft", "known_error": "A shallow polar well can be lost in this method, as that of SbSI, a real ferroelectric, was in our tests."}, "notes": ["The remaining notes are on the crystal's structure and ground state.", "The crystal's relaxation began in space group Ama2 with 24 atoms in the primitive cell, and ended within 0.03 Å of the higher symmetry of space group Cmcm.", "The gap in r²SCAN is typically 20 to 30% too narrow, by our tests."], "structure": {"cell": {"a": 7.37, "b": 8.6, "c": 8.83}, "sites": [["Cs", "4c", 0, 0.1777, 0.25], ["B", "4c", 0, 0.6008, 0.25], ["B", "8f", 0, 0.2217, 0.6479], ["H", "8f", 0, 0.3552, 0.5888], ["H", "8g", 0.1366, 0.5244, 0.25], ["H", "16h", 0.1385, 0.1639, 0.6013]], "relaxed_in": "r²SCAN", "starting_structure": "a measured one from the Crystallography Open Database"}, "values": {"spontaneous_polarisation_μC_per_cm2": 0}, "ground_state": {"method": "r²SCAN", "program": "dft", "energy_above_hull_meV_per_atom": 41, "magnetic_order": "none"}, "notes_on_the_results": {"notes": ["The polar starting structure relaxes into one that isn't polar, and so has nothing to reverse."]}}